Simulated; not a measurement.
{"material": "amorphous Al₈₁Nb₁₉ oxide", "family": "amorphous high-κ oxides", "design": {"base": "Al", "second": "Nb", "second_percent": 19, "third": null, "third_percent": 0, "fourth": null, "fourth_percent": 0, "nitrogen": 0}, "nominal_atomic_percent": {"Al": 30.11, "Nb": 7.06, "O": 62.83}, "method": "One cell of this glass, which learned potentials quenched from the melt and DFT then relaxed. One cell's values scatter about the glass's. Springs kept the hot anions from pairing. So fast a quench leaves more disorder than a real glass has, and the composition may really crystallise or unmix. VASP then calculated the cells in r²SCAN+rVV10 at one k-point, without spin. A cell counts as relaxed if no force is over 0.15 eV/Å. A learned potential proposes how the ions follow a strain or a field, and directions in which it slides are pinned. That can leave one cell's modulus a fifth too high. The moduli are Voigt's averages, an upper bound. Neighbours are counted within 1.32 times the cation's usual distance to its three nearest anions, and their means are over the cations. The mean bond length averages each kind of bond's median. The formation energy is from the elements' crystals and molecules, whose runs had their own cutoff and k-meshes, with no correction. The electrons' responses are plain r²SCAN's. The spectrum is of independent electrons on a finer mesh, with the empty bands raised by HSE06's shift. Tauc's line is fitted where α is 30,000 to 200,000 per cm, and no gap is given where it ends well below the cells' lowest transitions. The index is at 633 nm, from ε∞ in a finite field, with that spectrum's dispersion.", "check_against_measurements": {"summary": "Against measurements on dense films and bulk glasses of oxides and oxynitrides, this method's mean error, and its root-mean-square error in a change, were: density 1% low and 5% (45 cases); Young's modulus 18% low and 21% (29 cases); index 1% high and 3% (34 cases); dielectric constant κ 3% low and 37% (76 cases); Tauc gap 13% low and 23% (31 cases, and 1 with no value). Over amorphous materials of all sorts, they were 1% high and 2% for 50 bond lengths, and 1% high and 13% for 53 coordination numbers. No formation energy or thermal conductivity was compared.", "properties": {"density": {"bar": "met", "least_change_taken_as_resolved": "12%"}, "Young's modulus": {"bar": "missed, with an error in a change of 21% (23% among films), against a bar of 11% and 64% for predicting no change", "least_change_taken_as_resolved": "26%"}, "refractive index": {"bar": "missed, with an error in a change of 4.1% among films, against a bar of 3.5% and 19% for predicting no change", "least_change_taken_as_resolved": "7%"}, "dielectric constant κ": {"bar": "missed, with an error in a change of 37% (45% among films), against a bar of 15% and 90% for predicting no change", "least_change_taken_as_resolved": "57%"}, "Tauc gap": {"bar": "missed, with an error in a change of 23%, against a bar of 9% and 39% for predicting no change", "least_change_taken_as_resolved": "26%"}, "mean bond length": {"bar": "missed, with an error in a change of 2.7% among films, against a bar of 2% and 22% for predicting no change", "least_change_taken_as_resolved": "4%"}, "mean coordination number": {"bar": "missed, with an error in a change of 13% (15% among films), against a bar of 10% and 69% for predicting no change", "least_change_taken_as_resolved": "17%"}}}, "atoms_in_the_cell": {"Al": 29, "Nb": 7, "O": 61}, "density_g_per_cm3": 3.606, "youngs_modulus_gpa": 127.106, "mean_coordination": 4.833, "mean_bond_length_angstrom": 1.845, "formation_energy_ev_per_atom": -3.137, "bulk_modulus_gpa": 86.382, "shear_modulus_gpa": 50.65, "failures": [], "structure_from_the_learned_potential": {"cubic_cell_side_angstrom": 10.368, "positions_angstrom": {"Al": [[3.135, 1.229, 4.741], [2.248, 7.156, 6.715], [1.987, 1.033, 9.513], [8.914, 0.378, 4.374], [0.605, 1.762, 2.224], [5.223, 7.69, 1.639], [4.598, 6.835, 8.955], [6.48, 5.31, 10.226], [1.102, 5.246, 2.327], [8.123, 9.07, 1.731], [5.716, 9.979, 4.818], [0.763, 8.775, 1.354], [0.409, 2.176, 5.436], [8.934, 3.293, 10.207], [1.985, 6.879, 9.891], [3.306, 10.216, 2.269], [4.587, 5.171, 3.49], [0.268, 9.087, 8.542], [5.388, 7.813, 6.477], [9.868, 7.653, 3.713], [7.639, 1.616, 6.476], [1.233, 9.337, 5.523], [2.807, 3.232, 2.994], [6.877, 7.068, 3.785], [2.67, 4.146, 5.97], [2.55, 7.307, 3.451], [3.963, 9.598, 10.093], [9.527, 0.758, 0.078], [6.957, 0.641, 9.643]], "Nb": [[8.545, 4.577, 3.761], [5.619, 4.556, 6.694], [4.802, 0.756, 7.632], [6.218, 2.995, 1.785], [7.923, 7.054, 8.001], [3.847, 3.759, 9.364], [0.234, 4.905, 7.495]], "O": [[9.019, 8.511, 8.08], [2.155, 8.812, 2.499], [6.492, 6.179, 6.309], [6.116, 8.218, 4.848], [10.032, 9.144, 4.697], [9.615, 8.131, 2.028], [2.339, 2.758, 9.672], [6.889, 7.849, 2.196], [0.848, 8.345, 10.008], [2.398, 2.935, 4.723], [5.487, 6.729, 0.213], [5.019, 2.37, 8.771], [4.582, 9.259, 1.399], [5.701, 5.131, 8.586], [8.161, 9.901, 0.154], [1.662, 0.647, 5.54], [7.525, 4.075, 0.594], [4.323, 1.657, 6.057], [0.366, 0.435, 9.084], [8.05, 10.179, 2.994], [3.127, 0.267, 8.403], [9.82, 2.311, 0.949], [2.817, 5.078, 3.163], [9.062, 5.839, 6.976], [6.911, 3.284, 6.397], [7.114, 0.623, 5.116], [0.888, 6.616, 3.578], [6.148, 7.779, 8.136], [5.096, 4.121, 0.528], [3.733, 4.027, 7.396], [4.63, 3.308, 2.917], [8.314, 1.817, 9.474], [0.3, 0.13, 1.374], [9.624, 4.909, 2.377], [2.483, 1.367, 2.873], [9.645, 3.893, 5.021], [1.237, 8.635, 7.152], [4.34, 6.962, 3.013], [9.314, 1.313, 6.073], [7.943, 6.266, 9.609], [8.521, 6.622, 4.222], [3.401, 8.026, 9.573], [1.556, 6.401, 1.114], [6.257, 1.462, 0.906], [1.07, 3.273, 6.809], [6.408, 5.379, 3.448], [6.814, 0.798, 7.771], [4.366, 4.783, 5.231], [7.56, 3.029, 3.126], [1.209, 6.32, 8.336], [1.356, 3.45, 2.08], [9.885, 4.18, 9.033], [3.97, 6.969, 7.171], [4.288, 0.072, 3.872], [2.808, 0.306, 0.525], [5.443, 10.105, 9.375], [10.196, 1.572, 3.794], [3.308, 5.578, 9.511], [1.695, 5.596, 6.075], [2.466, 8.071, 5.097], [4.956, 9.558, 6.445]]}}, "structure_relaxed_by_dft": {"cubic_cell_side_angstrom": 10.352, "positions_angstrom": {"Al": [[3.178, 1.224, 4.71], [2.201, 7.093, 6.728], [1.986, 1.045, 9.499], [8.908, 0.388, 4.387], [0.588, 1.779, 2.214], [5.212, 7.687, 1.622], [4.58, 6.817, 8.928], [6.495, 5.324, 10.211], [1.065, 5.224, 2.325], [8.107, 9.07, 1.733], [5.738, 9.964, 4.811], [0.753, 8.774, 1.337], [0.495, 2.08, 5.466], [8.932, 3.321, 10.132], [1.923, 6.826, 9.823], [3.296, 10.18, 2.258], [4.587, 5.154, 3.493], [0.256, 9.097, 8.517], [5.339, 7.782, 6.451], [9.838, 7.645, 3.698], [7.679, 1.598, 6.514], [1.257, 9.286, 5.507], [2.807, 3.23, 2.976], [6.843, 7.054, 3.764], [2.685, 4.096, 5.969], [2.549, 7.245, 3.451], [3.922, 9.575, 10.047], [9.505, 0.782, 0.063], [6.932, 0.656, 9.643]], "Nb": [[8.51, 4.572, 3.914], [5.607, 4.49, 6.712], [4.815, 0.77, 7.612], [6.261, 3.022, 1.815], [7.912, 7.113, 7.998], [3.862, 3.768, 9.377], [0.17, 4.862, 7.297]], "O": [[8.963, 8.606, 8.096], [2.148, 8.761, 2.485], [6.418, 6.125, 6.282], [6.115, 8.202, 4.848], [10.036, 9.135, 4.679], [9.593, 8.121, 2.015], [2.366, 2.754, 9.69], [6.875, 7.846, 2.182], [0.825, 8.329, 9.976], [2.404, 2.91, 4.697], [5.472, 6.728, 0.204], [5.069, 2.422, 8.698], [4.563, 9.246, 1.375], [5.688, 5.129, 8.585], [8.138, 9.915, 0.172], [1.713, 0.607, 5.512], [7.55, 4.092, 0.618], [4.351, 1.687, 6.024], [0.367, 0.456, 9.064], [8.038, 10.159, 3.016], [3.136, 0.273, 8.397], [9.827, 2.346, 0.901], [2.808, 5.101, 3.161], [9.037, 5.995, 6.927], [6.97, 3.271, 6.408], [7.135, 0.617, 5.148], [0.867, 6.606, 3.552], [6.101, 7.772, 8.104], [5.125, 4.129, 0.537], [3.716, 4.041, 7.406], [4.625, 3.314, 2.892], [8.286, 1.834, 9.439], [0.272, 0.146, 1.383], [9.602, 4.826, 2.532], [2.489, 1.354, 2.857], [9.609, 4.026, 5.287], [1.219, 8.614, 7.137], [4.361, 6.95, 3.013], [9.35, 1.27, 6.092], [7.946, 6.277, 9.591], [8.486, 6.631, 4.22], [3.359, 7.996, 9.541], [1.462, 6.305, 1.04], [6.272, 1.492, 0.921], [1.128, 3.199, 6.789], [6.408, 5.353, 3.435], [6.811, 0.755, 7.77], [4.364, 4.723, 5.222], [7.555, 3.025, 3.215], [1.198, 6.266, 8.234], [1.354, 3.446, 2.075], [9.796, 4.157, 8.852], [3.929, 6.94, 7.158], [4.31, 0.063, 3.851], [2.765, 0.279, 0.526], [5.412, 10.12, 9.376], [10.177, 1.629, 3.811], [3.296, 5.565, 9.499], [1.682, 5.541, 5.998], [2.462, 8.009, 5.094], [4.935, 9.549, 6.421]]}}, "run_times": ["melt and quench on the learned potential PET-MAD-S 1.6 (with VASP's single points, to correct its pressure), 6 runs (97 to 102 atoms): 5,188 to 11,031 s each on 4 vCPUs (AMD EPYC).", "r²SCAN+rVV10 relaxation in VASP, 6 runs (97 to 102 atoms): 306 to 695 s each on 16 vCPUs (AMD EPYC, Intel Xeon).", "r²SCAN response to a field in VASP, 4 runs (97 to 102 atoms): 1,203 to 1,740 s each on 16 vCPUs (AMD EPYC, Intel Xeon).", "r²SCAN+rVV10 force constants in VASP, 4 runs (97 to 102 atoms): 361 to 715 s each on 16 vCPUs (AMD EPYC, Intel Xeon).", "r²SCAN+rVV10 elastic constants in VASP, 6 runs (97 to 102 atoms): 620 to 3,235 s each on 16 vCPUs (AMD EPYC, Intel Xeon).", "HSE06 levels in VASP, 4 runs (97 to 102 atoms): 117 to 193 s each on 16 vCPUs (AMD EPYC).", "r²SCAN optical spectrum in VASP, 4 runs (97 to 102 atoms): 390 to 905 s each on 16 vCPUs (AMD EPYC, Intel Xeon)."]}